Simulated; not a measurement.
{"formula": "Rb2KRuOF5", "space_group": "I4mm", "property": "magnetic ordering temperature, exchange couplings and magnons", "method": {"name": "r²SCAN fit to collinear orders' energies, with a classical Monte Carlo", "program": "The DFT code and UppASD 6.0.2", "known_error": "On insulators in our tests, it came within a quarter of the measured ordering temperature for 8 of 17, and was mostly too high."}, "notes": ["The couplings are from the energies of collinear orders, with the relaxed crystal held. 14 runs were made, in cells of up to 40 atoms. The k-meshes have 16 to 36 points.", "The magnons are from linear spin-wave theory without anisotropy.", "The Curie–Weiss temperature is much rougher than an ordering temperature, and can have the wrong sign where couplings compete.", "A coupling's neighbours are the number of such pairs that an atom of its first site has, on average.", "With the same couplings, quantum spins S would have mean-field and Curie–Weiss temperatures (S + 1)/S times as large as these classical ones.", "The remaining notes are on the crystal's structure and ground state.", "r²SCAN can choose the wrong magnetic order, or give one to a crystal that really has none."], "caution": "Some of these results are doubtful; see the notes after them.", "structure": {"cell": {"a": 6.333, "c": 8.867}, "sites": [["Rb", "4b", 0, 0.5, 0], ["K", "2a", 0, 0, 0.2475], ["Ru", "2a", 0, 0, 0.7596], ["O", "2a", 0, 0, 0.9592], ["F", "2a", 0, 0, 0.5292], ["F", "8c", 0.2225, 0.2225, 0.7468]], "relaxed_in": "r²SCAN", "starting_structure": "a calculated one from the Open Quantum Materials Database"}, "values": {"neel_temperature_K": 1.6, "mean_field_temperature_K": 2.5, "curie_weiss_temperature_K": -5.3, "model_keeps_the_order": true, "magnon_bandwidth_meV": 0.97, "fastest_magnon_speed_km_per_s": 0.65, "slowest_magnon_speed_km_per_s": 0.27, "mean_spins_with_what_they_induce_μB": {"Ru": 2.0}, "chief_couplings": [{"pair": "Ru–Ru", "distance_Å": 6.3, "neighbours": 8, "spins": "opposed", "J_meV": -0.13}, {"pair": "Ru–Ru", "distance_Å": 6.33, "neighbours": 4, "spins": "parallel", "J_meV": -0.09}, {"pair": "Ru–Ru", "distance_Å": 8.87, "neighbours": 2, "spins": "parallel", "J_meV": -0.01}, {"pair": "Ru–Ru", "distance_Å": 8.96, "neighbours": 4, "spins": "parallel", "J_meV": 0.0}]}, "ground_state": {"method": "r²SCAN", "program": "dft", "energy_above_hull_meV_per_atom": 9, "magnetic_order": "antiferromagnetic"}, "notes_on_the_results": {"notes": ["They are fitted to E = −Σ J e·e over pairs of unit vectors, so a positive J favours parallel spins. There are 4 couplings, out to 9.0 Å, which take in those of longer bonds. The fit misses the energies by 0.00 meV per spin, where those energies span 1.0 meV per spin.", "All of one atom's couplings add up to: Ru +0.64 meV. In such a sum each counts as positive where it favours this order. In the model, parallel spins lie 1.0 meV per spin above this order, with the structure held.", "In the model this order is stable against every small turn, so no spiral, canting or other order lies lower.", "Couplings that oppose this order cancel 37% of those that favour it. The Monte Carlo's figure is sensitive to errors in that share.", "The remaining notes are on the crystal's structure and ground state.", "Without a U, the gap in r²SCAN of a compound with moments on an open d shell can be several times too narrow.", "The ground state leaves out spin–orbit coupling, which is strong on Ru, and can change or remove the moments, and with them the order and any gap."]}, "run_times": {"this_property": ["r²SCAN single point, 10 runs (spin-polarised): from 29 s (20 atoms, 36 k-points) to 69 s (40 atoms, 16 k-points) on 4 vCPUs (Intel Xeon), summing to 6.8 min.", "r²SCAN single point, 4 runs (40 atoms, spin-polarised): from 20 s to 25 s (both of those: 18 k-points) on 16 vCPUs (Intel Xeon), summing to 87 s.", "UppASD, classical Heisenberg Monte Carlo temperature scan with the model's ground state and spin waves (2 spins and 18 couplings per cell, supercells of some thousands of spins): 25 s on 16 vCPUs (AMD EPYC).", "Together these used 57 vCPU-minutes."]}}